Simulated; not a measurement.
{"formula": "CaAg4ZnGa2", "space_group": "R-3m", "property": "orbital make-up of the electronic states", "method": {"name": "r²SCAN, with Löwdin's projections of the states", "program": "our DFT code", "known_error": "In our tests on 61 crystals, our DFT code and VASP agreed within 0.05 eV on a centre and 1 point on a share nine times in ten, but another choice of orbitals often changes a share by 10 to 60% of itself, and typically moves a centre by 0.1 eV, or by 0.3 for an early metal's d and 0.7 for a metal's p."}, "notes": ["Our DFT code projects the states on free atoms' orbitals, made orthogonal by Löwdin's method, and our own script averages over energy, so counts and shares are approximate.", "A shell's centre is the mean energy of the middle 80% of its filled states, over all its element's atoms, and its marks are the means around their 10% and 90% points. Its count includes its share of the bonds, so a formally empty shell has one too.", "In our tests against measurement (in arXiv:1505.05245 and arXiv:2007.11150), r²SCAN put the d states of Zn and Cd 1.6 to 3.2 eV too high.", "Energies are from the Fermi level, and states are counted down to −12 eV, or −17 for Zn 3d, Ga 4s and Ga 4p. A shell may have gaps between its marks, so its centre is a mean and needn't be a level. Weight in a distant band can pull a mark far out, and the centre too.", "Densities of states are of both spins, and are converged to about 5%, except beside narrow peaks and in dips. Those at the Fermi level are averaged over about 0.1 eV, so beside a steep edge they take in its tail.", "The rest of the states lies in shells that aren't named, such as most elements' outer s, or in no orbital, as between the atoms. Most metals' empty p shells aren't projected on, so their neighbours' counts and shares take in part of that weight.", "The empty d shell of Ca is projected on for the shares, and not for the counts.", "The d shell of Ca is wide enough to take in part of the neighbours' states, so its weight at the Fermi level can be too high."], "values": {"filled_shells": {"Ag 4d": {"electrons_per_atom": 9.8, "centre_eV": -5.29, "lower_mark_eV": -6.3, "upper_mark_eV": -4.3}, "Zn 3d": {"electrons_per_atom": 10.0, "centre_eV": -7.88, "lower_mark_eV": -8.1, "upper_mark_eV": -6.9}, "Ga 4s": {"electrons_per_atom": 1.5, "centre_eV": -6.32, "lower_mark_eV": -8.5, "upper_mark_eV": -1.6}, "Ga 4p": {"electrons_per_atom": 2.9, "centre_eV": -2.68, "lower_mark_eV": -6.2, "upper_mark_eV": -0.4}}, "states_at_the_fermi_level_per_eV_per_atom": 0.33, "mean_states_per_eV_per_atom_in_ranges_from_the_fermi_level": {"−1.5 to 0 eV": 0.34, "−0.3 to 0 eV": 0.32, "0 to 0.3 eV": 0.35, "0 to 1.5 eV": 0.33}, "shares_at_the_fermi_level_percent": {"Ga 4p": 44, "Ca 3d": 17, "Ag 4d": 8, "Ga 4s": 5, "the rest": 26}, "states_at_the_fermi_level_per_eV_per_atom_of_its_element": {"Ca 3d": 0.44, "Ag 4d": 0.054, "Zn 3d": 0.005, "Ga 4s": 0.061, "Ga 4p": 0.58}}, "structure": {"cell": {"a": 4.476, "c": 26.256}, "sites": [["Ca", "3a", 0, 0, 0], ["Ag", "6c", 0, 0, 0.1346], ["Ag", "6c", 0, 0, 0.4028], ["Zn", "3b", 0, 0, 0.5], ["Ga", "6c", 0, 0, 0.2519]], "relaxed_in": "r²SCAN", "starting_structure": "a calculated one from the Alexandria database"}, "ground_state": {"method": "r²SCAN", "program": "our DFT code", "energy_above_hull_meV_per_atom": 126, "magnetic_order": "none"}, "notes_on_the_results": {"notes": ["Within 1.5 eV of the Fermi level the density of states, per eV and atom and averaged over about 0.1 eV, is highest (0.44) at +1.35 eV. Within 1.5 eV of the Fermi level it is lowest (0.25) at +1.00 eV."]}, "run_times": {"this_property": ["Our DFT code, r²SCAN single point with density of states, 2 runs (8 atoms, 9×9×9 k-mesh, 17×17×17 k-mesh for the density of states): 17 to 42 s each on 16 vCPUs.", "Of these, the runs added for the analysis of the shells (methods run: r²SCAN) used 4.5 vCPU-minutes.", "Of these, the runs added for the analysis of the Fermi level (methods run: r²SCAN) used 11 vCPU-minutes.", "A calculation may also rest on runs that weren't added for it."]}}